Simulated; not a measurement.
{"formula": "Al2SbP", "space_group": "P-4m2", "property": "band gap", "method": {"name": "HSE06, without phonons or spin–orbit coupling, but for the values that name the coupling", "program": "dft", "known_error": "In our tests on 150 semiconductors to which it gave 1 to 4 eV, HSE06 missed the measured gap by 0.3 eV on average, and was up to about 1 eV too narrow in ionic ones."}, "notes": ["The change that spin–orbit coupling makes to the gap is from HSE06 made self-consistent with it.", "In our tests on 16 gaps under 4 eV, HSE06 with the coupling was 0.2 eV narrower than measured on average, and it can be 1 eV narrower in an ionic crystal."], "values": {"band_gap_eV": 1.23, "gap_type": "direct", "valence_top_at": "Γ", "conduction_bottom_at": "Γ", "least_direct_gap_eV": 1.23, "band_gap_with_spin_orbit_eV": 1.05, "least_direct_gap_with_spin_orbit_eV": 1.05}, "structure": {"cell": {"a": 4.101, "c": 5.823}, "sites": [["Al", "2g", 0, 0.5, 0.2778], ["Sb", "1a", 0, 0, 0], ["P", "1c", 0.5, 0.5, 0.5]], "relaxed_in": "r²SCAN+rVV10", "starting_structure": "a calculated one from the Alexandria database"}, "ground_state": {"method": "r²SCAN+rVV10", "program": "dft", "energy_above_hull_meV_per_atom": 75, "band_gap_eV": 0.9, "band_gap_with_spin_orbit_eV": 0.73, "magnetic_order": "none"}, "notes_on_the_results": {"notes": ["The conduction bands are as low at M, to within 0.01 eV."]}, "run_times": {"this_property": ["HSE06 single point with band energies (4 atoms, 245 k-points, bands at 6 k-points): 17 s on 16 vCPUs (AMD EPYC).", "HSE06 single point (4 atoms, 32 k-points): 5 s on 16 vCPUs (AMD EPYC).", "HSE06+SOC single point (4 atoms, 32 k-points): 12 s on 16 vCPUs (AMD EPYC).", "Together these used 9.1 vCPU-minutes."]}}